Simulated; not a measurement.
{"formula": "Hf2Co2Ir2ZnAl", "space_group": "P-4m2", "property": "Mössbauer parameters", "of": {"nucleus": "193Ir"}, "method": {"name": "r²SCAN", "program": "dft", "known_error": "These runs use the DFT code's usual PAW data, as the ground state did."}, "notes": ["The hyperfine field rests on the calculated magnetic order, leaves out its orbital and dipolar parts, which can be as large, and isn't given as a value. It has hardly been tested at this nucleus, and may be several times off.", "Spin–orbit coupling is left out, which can move the gradients at and beside Hf and Ir. In our tests it moved some heavy elements' by next to nothing, and Bi's in Bi₂Se₃ by over half.", "The gradients are those of the magnetic state, whose order, uneven filling of the orbitals or slight distortion can give a site a gradient or an asymmetry that the structure's symmetry forbids.", "Where the asymmetry is near 1, the signs and Vzz's axis say little.", "The remaining notes are on the crystal's structure and ground state.", "r²SCAN puts the magnetic metals Cr, Fe and Co too low in energy beside many of their compounds, so one that has been made can seem unstable, most of all where that element is among its competing phases.", "r²SCAN can give a metal moments that are too large, or that the real one lacks, and can choose the wrong order."], "values": {"sites": {"Ir": {"isomer_shift_mm_per_s": 1.09, "quadrupole_splitting_mm_per_s": 0.24, "Vzz_1e21_V_per_m2": 1.41, "asymmetry": 0.84, "Vzz_axis": "at right angles to c", "contact_hyperfine_field_T": null}}}, "structure": {"cell": {"a": 4.37, "c": 6.177}, "sites": [["Hf", "1a", 0, 0, 0], ["Hf", "1c", 0.5, 0.5, 0.5], ["Co", "2g", 0, 0.5, 0.2508], ["Ir", "2g", 0, 0.5, 0.7445], ["Zn", "1b", 0.5, 0.5, 0], ["Al", "1d", 0, 0, 0.5]], "relaxed_in": "r²SCAN", "starting_structure": "a calculated one from the Open Quantum Materials Database"}, "ground_state": {"method": "r²SCAN", "program": "dft", "energy_above_hull_meV_per_atom": 35, "magnetic_order": "antiferromagnetic"}, "notes_on_the_results": {"notes": ["The parameters are for atoms at rest. Velocities are for the γ ray of 73 keV. The splitting has the sign of eQVzz, for the ground level's tabulated quadrupole moment Q of +751 mb (Stone, IAEA, INDC(NDS)-0833, 2021).", "At Ir, a coarser mesh of k-points changes the quadrupole splitting by 0.02 mm/s.", "At Ir the calculation gives a contact hyperfine field of size 17.5 T.", "By Löwdin's projections in the DFT code, Ir's d orbitals hold 8.12 electrons, and dxy + dx²−y² − (dxz + dyz)/2 − dz² is −0.04, with z along the axis of Vzz. These counts move charge from anions to cations, so they compare only between sites with like neighbours, and to about 0.03 electron. A positive imbalance makes Vzz more positive, but uneven p orbitals, which aren't counted, often outweigh it.", "The isomer shift is against Ir metal, from the density at the nucleus by a straight line that is fitted to the measured shifts of 7 sites. So few sites make the known error itself unsure, and five of them are complex ions, which we calculated in salts of our own choice."]}, "run_times": {"this_property": ["r²SCAN single point with electric field gradients (16 atoms, 896 k-points, spin-polarised): 4.5 min on 16 vCPUs (Intel Xeon).", "r²SCAN single point with electric field gradients on a coarser k-mesh as a check (16 atoms, 360 k-points, spin-polarised): 2.5 min on 16 vCPUs (Intel Xeon).", "r²SCAN single point (16 atoms, 400 k-points, spin-polarised): 98 s on 16 vCPUs (AMD EPYC).", "Together these used 2.3 vCPU-hours."]}}